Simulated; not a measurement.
{"formula": "SrPt3As", "space_group": "I4mm", "property": "optical response and colour of a metal", "method": {"name": "r²SCAN", "program": "dft", "known_error": "In our tests on 21 metals, its reflectance near 633 nm missed the measured one by 4 percentage points in the median, but by 19 to 28 in copper, TiN and AuAl₂, and in an earlier test by 38 in VN."}, "notes": ["The spectrum is that of independent particles, without local fields or spin–orbit coupling. The free electrons' damping isn't calculated, but taken as 0.1 eV. The transitions between bands are smeared by 0.1 eV, and their lifetimes, which would smooth peaks and dips, are left out.", "A reflectance is a flat surface's at normal incidence, and the colour is that of its mirror reflection in daylight. They and ε are means over polarisations. The film is free-standing and has that mean ε, and the sunlight is AM1.5G. The sphere is far smaller than the wavelength, and a value for a range is a mean over photon energy. The dip is the lowest clear local minimum from 390 to 750 nm, and its place is only rough.", "The lowest plasmon is taken as the first energy at which ε₁ rises through zero with an ε₂ under 2, or under 5 if that zero is sharp. The strongest peak of energy loss can lie far higher. Over 8 eV ε₁ often grazes zero, so the plasmon can be many eV wide, and another zero could have counted. Its energy hasn't been tested against measurement."], "values": {"unscreened_plasma_energy_of_free_electrons_eV": 3.51, "least_unscreened_plasma_energy_over_polarisations_eV": 3.29, "polarisation_of_plasmon_and_onset": "along c", "lowest_plasmon_eV": 10.04, "interband_onset_eV": null, "reflectance_percent": {"450 nm": 51, "550 nm": 46, "633 nm": 53, "650 nm": 53}, "permittivity_at_633_nm": {"ε1": -1.2, "ε2": 17}, "dip_in_reflectance": {"wavelength_nm": 540, "reflectance_percent": 46}, "interband_ε2": {"0.5 eV": 65, "0.75 eV": 31, "1 eV": 28, "1.25 eV": 30, "1.5 eV": 27, "2 eV": 17, "3 eV": 13, "5 eV": 5.4}, "plasmonic_quality_−ε1/ε2_at_633_nm": 0.07, "colour_CIELAB": {"L*": 75, "a*": 4, "b*": -2, "C*": 4}, "sunlight_absorbed_by_an_opaque_piece_percent": 44, "daylight_through_a_10_nm_film_percent": 28, "width_of_hyperbolic_range_eV": 0.0, "absorption_of_a_small_sphere_in_water_um2_per_um3": {"400 to 700 nm": 17, "700 to 1350 nm": 5.3}, "mean_interband_ε2_from_800_to_2500_nm": 33}, "structure": {"cell": {"a": 4.161, "c": 11.121}, "sites": [["Sr", "2a", 0, 0, 0], ["Pt", "2a", 0, 0, 0.4161], ["Pt", "4b", 0, 0.5, 0.2502], ["As", "2a", 0, 0, 0.629]], "relaxed_in": "r²SCAN", "starting_structure": "a calculated one from the Alexandria database"}, "ground_state": {"method": "r²SCAN", "program": "dft", "energy_above_hull_meV_per_atom": 55, "magnetic_order": "none"}, "notes_on_the_results": {"notes": ["The free electrons' plasma energy is 3.51 eV (3.3 across c and 3.9 along c). The plasmon is given for light polarised along c, where the crystal conducts best. That polarisation's ε₁ first rises through zero at 1.21 eV, but with an ε₂ of 20 that is too damped to count as a plasmon. The lowest zero that is sharp, or has little loss, is the plasmon at 10.04 eV.", "Up to 8 eV, the mean ε₂ of the transitions between bands has local peaks of 70 at 0.4 eV and 5.8 at 6.5 eV. For light polarised along c, the ε₂ of the transitions between bands is already over 1 at 0.3 eV, the lowest energy that is looked at, so no onset is given. A clear window, in which it stays under 1 just above the plasmon, is looked for only where the plasmon lies under 5 eV.", "The absorption of a small sphere of it in water has no strong, clear peak between 0.5 and 5 eV, but rises to 69 μm² per μm³ by 5 eV. The sphere's plasmon needs ε₁ near −3.5 and a small ε₂.", "From 6.84 eV to 7.57 eV, ε₁ is negative for one polarisation and positive for another, and that is the widest of several such stretches. But to count as hyperbolic it has to be larger in size than ε₂ in both, and no such range is 0.05 eV wide. Within that stretch it comes nearest at 7.32 eV, where ε is 1.1 + 4.0i across c and −0.81 + 5.2i along c."]}, "run_times": {"this_property": ["r²SCAN single point with independent-particle optics (5 atoms, 800 k-points, 400-point k-mesh for the optics, 90 bands, k·p interpolation between the k-points): 64 s on 4 vCPUs (AMD EPYC)."]}}